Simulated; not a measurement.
{"formula": "HfZrO4", "space_group": "I4_1md", "property": "band gap", "method": {"name": "HSE06, without phonons or spin–orbit coupling, but for the values that name the coupling", "program": "dft"}, "notes": ["The change that spin–orbit coupling makes to the gap is from HSE06 made self-consistent with it.", "Coordinates of k are in the reciprocal axes of the conventional cell."], "structure": {"cell": {"a": 7.178, "c": 10.43}, "sites": [["Hf", "8b", 0, 0.2502, 0], ["Zr", "8b", 0, 0.2498, 0.499], ["O", "4a", 0, 0, 0.0969], ["O", "4a", 0, 0, 0.3484], ["O", "4a", 0, 0, 0.5986], ["O", "4a", 0, 0, 0.8471], ["O", "16c", 0.2482, 0.2511, 0.1512]], "relaxed_in": "r²SCAN", "starting_structure": "a calculated one from the Materials Project"}, "values": {"band_gap_eV": 5.93, "gap_type": "indirect", "valence_top_at": "zone-boundary point k = (0, 0, 1)", "conduction_bottom_at": "Γ", "least_direct_gap_eV": 6.01, "least_direct_gap_at": "Γ", "band_gap_with_spin_orbit_eV": 5.93, "least_direct_gap_with_spin_orbit_eV": 6.0}, "ground_state": {"method": "r²SCAN", "program": "dft", "energy_above_hull_meV_per_atom": 37, "band_gap_eV": 4.82, "band_gap_with_spin_orbit_eV": 4.82, "magnetic_order": "none"}, "notes_on_the_results": {"notes": ["The remaining notes are on the crystal's structure and ground state.", "The crystal's relaxation began in space group Cm with 24 atoms in the primitive cell, and ended within 0.03 Å of the higher symmetry of space group I4_1md."], "on_the_method": {"known_error": "In our tests on crystals other than halides to which it gave 4 to 6 eV, HSE06 missed 14 measured band gaps by 0.4 eV on average, nearly always too narrow, and 28 edges of absorption by as much, either way."}}, "run_times": {"this_property": ["HSE06 single point with band energies, 2 runs (24 atoms): 35 s (16 k-points, bands at 1 k-point) and 63 s (24 k-points, bands at 6 k-points) on 16 vCPUs (AMD EPYC).", "HSE06+SOC single point with band energies (24 atoms, 16 k-points, bands at 1 k-point): 3.2 min on 32 vCPUs (AMD EPYC).", "Together these used 2.1 vCPU-hours."]}}